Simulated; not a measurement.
{"formula": "K2CdSb(SH)S3", "space_group": "P-1", "property": "band gap", "method": {"name": "HSE06, without phonons or spin–orbit coupling, but for the values that name the coupling", "program": "dft", "known_error": "In our tests on 150 semiconductors to which it gave 1 to 4 eV, HSE06 missed the measured gap by 0.3 eV on average, and was up to about 1 eV too narrow in ionic ones."}, "notes": ["HSE06's band edges were sought on its k-mesh, at points where the ground state's bands lie at or near their edges, and where its own levels pointed to a narrower gap. So a place that symmetry doesn't fix is usually taken from those bands, and is only rough.", "The change that spin–orbit coupling makes to the gap is from HSE06 made self-consistent with it.", "Coordinates of k are in the reciprocal axes of the conventional cell."], "structure": {"cell": {"a": 7.195, "b": 7.477, "c": 8.756, "alpha": 77.16, "beta": 88.62, "gamma": 87.39}, "sites": [["K", "2i", 0.203, 0.1533, 0.0564], ["K", "2i", 0.2613, 0.8798, 0.5741], ["Cd", "2i", 0.2591, 0.6157, 0.2042], ["Sb", "2i", 0.2605, 0.3786, 0.6146], ["H", "2i", 0.3842, 0.6365, 0.8766], ["S", "2i", 0.0012, 0.1841, 0.7065], ["S", "2i", 0.2064, 0.602, 0.9217], ["S", "2i", 0.3133, 0.2923, 0.362], ["S", "2i", 0.4892, 0.1658, 0.7631]], "relaxed_in": "r²SCAN+rVV10", "starting_structure": "a calculated one from the Open Quantum Materials Database"}, "values": {"band_gap_eV": 3.61, "gap_type": "indirect, but nearly direct", "valence_top_at": "near k = (0, 0.3, 0.25)", "conduction_bottom_at": "zone-boundary point k = (0, 0.5, 0)", "least_direct_gap_eV": 3.63, "least_direct_gap_at": "zone-boundary point k = (0, 0.5, 0)", "band_gap_with_spin_orbit_eV": 3.58, "least_direct_gap_with_spin_orbit_eV": 3.6}, "ground_state": {"method": "r²SCAN+rVV10", "program": "dft", "energy_above_hull_meV_per_atom": 0, "band_gap_eV": 3.06, "band_gap_with_spin_orbit_eV": 3.03, "magnetic_order": "none"}, "notes_on_the_results": {"notes": ["At their nearest, the two edges' k-points lie 0.28 Å⁻¹ apart."]}, "run_times": {"this_property": ["HSE06 single point with band energies, 2 runs (18 atoms): 21 s (12 k-points, bands at 2 k-points) and 41 s (18 k-points, bands at 9 k-points) on 16 vCPUs (AMD EPYC).", "HSE06+SOC single point with band energies (18 atoms, 12 k-points, bands at 2 k-points): 2.1 min on 32 vCPUs (AMD EPYC).", "Together these used 84 vCPU-minutes."]}}